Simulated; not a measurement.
{"formula": "Ra3SrSn2O6", "space_group": "P-3m1", "property": "electric field gradients and quadrupole couplings", "method": {"name": "r²SCAN", "program": "dft", "known_error": "In our tests on 74 crystals, 83 quadrupole couplings of various elements lay typically 10% from the measured ones, and within 25% four times in five, though small ones can be far off."}, "notes": ["The gradients are for atoms at rest. Vzz is the tensor's principal value of largest size. A coupling is the size of eQVzz/h, for the isotope's tabulated quadrupole moment Q (Stone, IAEA, INDC(NDS)-0833, 2021). A site's number counts its element's sites in the structure's order.", "Spin–orbit coupling is left out, which can move the gradients at and beside Sn. In our tests it moved some heavy elements' by next to nothing, and Bi's in Bi₂Se₃ by over half.", "We haven't compared a gradient at Ra1 and Ra2 with measurement, so the known error doesn't cover it.", "The remaining notes are on the crystal's structure and ground state.", "Nearly all the compounds of Ra from which the hull is built are copies of like elements' compounds, so a missing competing phase is likelier than usual.", "The gap in r²SCAN is typically 20 to 30% too narrow, by our tests."], "structure": {"cell": {"a": 6.318, "c": 7.324}, "sites": [["Ra", "1a", 0, 0, 0], ["Ra", "2d", "1/3", "2/3", 0.3727], ["Sr", "1b", 0, 0, 0.5], ["Sn", "2d", "1/3", "2/3", 0.8498], ["O", "6i", 0.177, 0.823, 0.7003]], "relaxed_in": "r²SCAN", "starting_structure": "a guess, made by putting other elements into another crystal's structure, with its cell estimated from like compounds, by learned potentials and a fit to DFT's volumes"}, "values": {"sites": {"Ra1": {"Vzz_1e21_V_per_m2": -41.5, "asymmetry": 0.0}, "Ra2": {"Vzz_1e21_V_per_m2": -8.65, "asymmetry": 0.0}, "Sr": {"Vzz_1e21_V_per_m2": -3.01, "asymmetry": 0.0, "isotope": "87Sr", "quadrupole_coupling_size_MHz": 22.2, "highest_NQR_line_MHz": 3.69}, "Sn": {"Vzz_1e21_V_per_m2": -24.8, "asymmetry": 0.0}, "O": {"Vzz_1e21_V_per_m2": 4.09, "asymmetry": 0.51, "Vzz_axis": "towards a neighbouring Sn", "isotope": "17O", "quadrupole_coupling_size_MHz": 2.53, "highest_NQR_line_MHz": 0.726}}}, "ground_state": {"method": "r²SCAN", "program": "dft", "energy_above_hull_meV_per_atom": 0, "magnetic_order": "none"}, "notes_on_the_results": {"notes": ["By Löwdin's projections, O's p orbital along the axis of Vzz holds 1.58 electrons, and the two across it 1.72 each on average. These counts move charge from anions to cations, so they compare only between sites with like neighbours, and to about 0.03 electron. In our tests an imbalance of under 0.2 electron followed the gradient poorly."]}, "run_times": {"this_property": ["r²SCAN single point with electric field gradients (12 atoms, 144 k-points): 21 s on 4 vCPUs (Intel Xeon).", "r²SCAN single point (12 atoms, 144 k-points): 28 s on 4 vCPUs (Intel Xeon).", "Together these used 3.3 vCPU-minutes."]}}